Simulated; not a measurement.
{"property": "XPS core-level shifts at a defect", "host": "hexagonal La₂O₃", "formula": "La2O3", "space_group": "P-3m1", "defect": "Al on a site of La next to an interstitial O", "symbol": "Al_La–O_i(-2)", "charge": -2, "series": ["Core-level shifts of Al in hexagonal La₂O₃", "Core-level shifts of the host's atoms around a guest on a site of La next to an interstitial O in hexagonal La₂O₃"], "method": "Every value is calculated by DFT, and not measured, in the plane-wave PAW program VASP 6.6.1. The cell has 120 sites, on a lattice from r²SCAN in our DFT code, with one mean-value k-point, a cutoff of 410 eV and the PAW files Al_GW, La and O. The start is the lowest state of this charge in an earlier search of many sites, shapes and spins, in r²SCAN and HSE06. Its relaxation is in the meta-GGA r²SCAN, as a closed shell. That state's bonds, charges and core levels are used to choose at most three atoms, within 5.5 Å of the defect. On that structure, r²SCAN, the screened hybrid HSE06 and the GGA PBEsol give each one's binding energy as the difference of two total energies (ΔSCF), without and with a whole core hole. Its electron leaves the cell, the valence electrons relax, and the atoms and the other core electrons are held. The hole has no spin, and there is no spin–orbit coupling. Such an energy holds a constant of the PAW file, so only its shift is given, from a reference in the same supercell. Our own code aligns each cell with the perfect one by its far atoms' core levels, and takes out the potential of a charged defect's images, as Kumagai and Oba's point charges (Phys. Rev. B 89, 195205) in the crystal's calculated static permittivity. Bader charges are from critic2, with the smooth valence density summed in the whole density's basins, so they can differ from all-electron ones. The warm-ups start from neutral atoms' density, which in a charged cell draws a harmless warning from VASP's mixer (BRMIX).", "definitions": "A positive shift is to a higher binding energy. It's that between two peaks of one sample, with one Fermi level, in the limit of few defects. A defect that moves the Fermi level also moves all the peaks together, which isn't counted. A charged defect's own potential is counted, with no screening by free carriers or by a nearby defect of the other sign. The initial-state part is from the Kohn–Sham core level in the ground state, and the screening part is the rest, which is negative where the electrons screen the hole better than at the reference. The final state is the one that an SCF with a closed shell reached, and there are no satellites, widths or intensities. Few atoms lie beside a dilute defect, so a shift doesn't show that its peak could be seen. A small v is a vacancy.", "lab_check": "This method missed its lab check, whose mark was a mean miss of 25%. On 36 shifts of a host's atom with one or two known bonds changed, r²SCAN's mean miss was 0.63 eV, or 56% of the measured shifts' mean size (59% in HSE06 and 52% in PBEsol). Of the 34 that were measured at 0.3 eV or more, it gave 33 the right sign and 1 almost no shift, but it gave the smaller shift of Si–H in silicon the wrong sign. All are lines of O, C, Si, Ge or As, so no metal's line was checked, and none was measured at a lone defect in a bulk crystal. They are of the same bond at a surface, at an interface or in a film, where its strain, screening and charge differ. Our shift was too large in 13 of the 14 where our defect was charged (mostly O–H), and too small in 15 of the 22 where it was neutral. On 6 shifts between two forms of a guest, mostly in heavily doped or implanted samples, r²SCAN's mean miss was 2.55 eV (89%), with every sign right. Most of that miss is from two shifts in SiO₂ between forms of opposite charge, which it made about 2.5 times too large.", "known_error": "In our tests in r²SCAN, a cell about twice as large moved 35 shifts at 16 charged defects by a mean 0.02 eV (1.5% of their mean size) and at most 0.08, and 12 shifts at 6 neutral ones by a mean 0.04 eV (6%) and at most 0.15, at a deep defect in silicon. A cutoff of 600 eV with harder PAW files for the light elements moved 20 shifts by a mean 0.01 eV (0.7%). Like atoms' core levels in the perfect cells differ by up to 0.04 eV, and mostly by under 0.01, so a shift of under 0.1 eV means little. Searching 61 defects again, with three times the random moves, found a lower state at 7 of their 183 stable charges (4%).", "notes": ["A list of an atom's neighbours stops at twelve or fourteen, and may skip mere contacts, so more atoms can lie within its range of lengths.", "In our tests on a few gas molecules, the frozen core of this PAW file for Al put two Al 2p shifts a mean 0.15 eV (12%) off all-electron ΔSCF's in PySCF."], "lines": [{"line": "Al 2p", "atom": "Al2", "which": "the defect's own Al", "neighbours_in_r²SCAN": "4 O at 1.77 to 1.82 Å", "Bader_charge_in_r²SCAN_e": 2.45, "against": "the line of Al_La(0) in the same crystal", "shift_eV": {"r²SCAN": -0.25, "HSE06": -0.25, "PBEsol": -0.24}, "agreement_between_methods": "The three methods agree on the sign. They span 0.01 eV, or 4% of their mean size.", "parts_in_r²SCAN_eV": {"initial_state": -0.24, "screening": -0.01}, "alignment_and_images_included_in_r²SCAN_eV": -0.12, "reference_sites_in_r²SCAN": [{"neighbours": "4 O at 1.79 to 1.82 Å", "Bader_charge_e": 2.45}]}, {"line": "O 1s", "atom": "O1", "which": "part of the defect itself, on no site of O's own or sharing one", "neighbours_in_r²SCAN": "6 La at 2.44 to 2.76 Å and 8 O at 2.62 to 3.12 Å", "Bader_charge_in_r²SCAN_e": -1.34, "against": "the mean line of O's sites in the perfect crystal", "shift_eV": {"r²SCAN": -1.06, "HSE06": -1.09, "PBEsol": -0.96}, "agreement_between_methods": "The three methods agree on the sign. They span 0.13 eV, or 13% of their mean size.", "parts_in_r²SCAN_eV": {"initial_state": -1.05, "screening": -0.01}, "alignment_and_images_included_in_r²SCAN_eV": -0.27, "reference_sites_in_r²SCAN": [{"share": 0.33, "neighbours": "6 La at 2.73 Å", "Bader_charge_e": -1.44, "shift_from_the_mean_eV": -0.26}, {"share": 0.67, "neighbours": "4 La at 2.37 to 2.45 Å", "Bader_charge_e": -1.36, "shift_from_the_mean_eV": 0.13}]}], "structure_in_r²SCAN": {"shape": "One O lies between the sites, with 6 La at 2.44 to 2.76 Å and 6 O at 2.62 to 2.78 Å. One Al lies 0.88 Å from a 7-fold site of La, with 4 O at 1.77 to 1.82 Å. Those two atoms are 4.38 Å apart.", "largest_force_eV_per_Å": 0.03, "triplet_above_the_closed_shell_at_this_structure_and_k_point_eV": 4.12, "nearest_and_most_shifted_atoms": {"columns": "atom, x, y and z (Å from the defect's middle), Bader charge (e), and initial-state shift (eV; Al 2p, La 3d and O 1s) from its own site in the perfect crystal, or for one of the defect's own atoms from its reference", "rows": ["O1 1.883 1.082 -0.292 -1.34 -1.05", "Al2 -1.882 -1.081 0.293 +2.45 -0.24", "O3 -0.375 -0.215 0.620 -1.52 -0.12", "O4 -1.873 -2.856 0.507 -1.53 -0.03", "O5 -3.413 -0.183 0.509 -1.53 -0.01", "O6 -1.789 -1.025 -1.520 -1.50 +0.02", "La7 0.295 0.172 -1.911 +2.07 -0.14", "La8 0.143 2.204 1.048 +2.10 +0.05", "La9 1.971 -0.999 1.054 +2.10 +0.04", "O10 2.074 -1.275 -1.422 -1.35 -0.22", "O11 -0.043 2.451 -1.442 -1.35 -0.21", "O12 2.057 3.604 0.634 -1.36 -0.23", "O13 4.144 -0.072 0.627 -1.36 -0.22", "La14 3.929 2.237 1.106 +2.08 +0.06", "La15 2.086 3.371 -1.813 +2.08 +0.03", "La16 3.956 0.074 -1.812 +2.08 +0.01", "O17 -4.099 -2.346 2.769 -1.41 -0.43", "O18 -1.862 1.538 2.775 -1.41 -0.54", "O19 0.373 -2.404 2.805 -1.41 -0.50", "La20 2.105 -3.471 -1.973 +2.07 -0.38", "La21 -1.947 3.556 -1.978 +2.07 -0.35", "La22 2.081 5.833 1.200 +2.07 -0.32", "La23 6.112 -1.112 1.199 +2.07 -0.27"]}, "references": {"Al_La(0)": "One Al lies 0.88 Å from a 7-fold site of La, with 4 O at 1.79 to 1.82 Å."}, "primitive_cell_Å": ["3.9352 0.0000 0.0000", "-1.9676 3.4080 0.0000", "0.0000 0.0000 6.1270"], "supercell_matrix": [[2, 4, 0], [2, -2, 0], [-1, -2, -2]], "nearest_image_Å": 13.6}, "run_times": ["r²SCAN relaxation in VASP, with core levels and a triplet's single point, 2 runs (120 to 121 atoms): 2,129 to 2,391 s each on 16 vCPUs (AMD EPYC).", "r²SCAN relaxation of the perfect cell in VASP, with core levels (120 atoms): 1,021 s on 16 vCPUs (AMD EPYC).", "r²SCAN single point in VASP, and its Bader charges in critic2, 3 runs (120 to 121 atoms): 481 to 1,910 s each on 16 vCPUs (AMD EPYC).", "r²SCAN single points without a core hole and with each, in VASP, from a semilocal warm-up, 3 runs (120 to 121 atoms): 1,868 to 3,867 s each on 16 vCPUs (AMD EPYC).", "HSE06 single point without a core hole, in VASP, from a semilocal warm-up, 3 runs (120 to 121 atoms): 1,657 to 1,887 s each on 16 vCPUs (AMD EPYC, Intel Xeon).", "HSE06 single point with a core hole, in VASP, from a semilocal warm-up, 5 runs (120 to 121 atoms): 1,027 to 2,229 s each on 16 vCPUs (AMD EPYC, Intel Xeon).", "PBEsol single points without a core hole and with each, in VASP, from a semilocal warm-up, 3 runs (120 to 121 atoms): 328 to 1,007 s each on 16 vCPUs (AMD EPYC, Intel Xeon).", "PBEsol single point without a core hole, in VASP, from a semilocal warm-up (120 atoms): 292 s on 16 vCPUs (AMD EPYC)."]}